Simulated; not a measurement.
{"formula": "Zr4CuGa", "space_group": "P4/mcc", "property": "magnetic ground state among collinear orders", "method": {"name": "r²SCAN", "program": "dft", "known_error": "On metals with no moment on V to Ni or in an f shell in our tests, it told rightly whether a magnet has a net moment or is an antiferromagnet in 4 of 7, gave moments to 7 of 18 that have no magnetic order, and made weak magnets' moments several times too large. Its competing phases and elements may have used any of our builds. Put on one zero, their energies agreed within 0.13 meV per atom in nine of ten, but about one magnetic run in fifty ended in another state."}, "notes": ["The moments are spins alone, and a site's is that within a sphere whose radius is about 0.4 of its atom's shortest bond.", "The polarisation is averaged over about 0.1 eV."], "caution": "Some of these results are doubtful; see the notes after them.", "structure": {"cell": {"a": 6.701, "c": 5.295}, "sites": [["Zr", "8m", 0.1535, 0.3417, 0], ["Cu", "2a", 0, 0, 0.25], ["Ga", "2c", 0.5, 0.5, 0.25]], "relaxed_in": "r²SCAN", "starting_structure": "a calculated one from the Alexandria database"}, "values": {"magnetic_order": "ferromagnetic", "kind_of_order_is_decided_in_this_method": false, "net_moment_μB_per_formula_unit": 0.88, "magnetisation_T": 0.086, "site_moments_μB": {"Zr": 0.09, "Cu": 0.05}, "spin_polarisation_at_fermi_level_percent": 3, "list_of_orders": [{"order": "parallel spins", "energy_meV_per_magnetic_atom": 0}, {"order": "no moments", "energy_meV_per_magnetic_atom": 2.9}]}, "ground_state": {"method": "r²SCAN", "program": "dft", "energy_above_hull_meV_per_atom": 30}, "notes_on_the_results": {"notes": ["By their coarse meshes of k-points, the list's energies can be several meV off.", "Another structure of this formula, one from Alexandria in space group I422, lies 12 meV per atom below the crystal.", "The magnetic order is undecided, since the lowest states are too close to rank with confidence. One of them has no moments, and the values are for another. DFT often gives a metal weak moments that the real one lacks, so this one's may not be real.", "This is the lowest state found from eight collinear starts. The list's distances and energies, per Zr or Cu atom, are from rougher runs with fewer k-points, on the structure relaxed from parallel spins. With the two compared states relaxed and with the full k-points, the best other state lies 2.7 meV per Zr or Cu atom higher."]}}